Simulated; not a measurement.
{"formula": "Rb2Se2", "space_group": "P-62m", "property": "electric field gradients and quadrupole couplings", "method": {"name": "r²SCAN+rVV10", "program": "dft", "known_error": "In our tests on 74 crystals, 83 quadrupole couplings of various elements lay typically 10% from the measured ones, and within 25% four times in five, though small ones can be far off."}, "notes": ["The gradients are for atoms at rest. Vzz is the tensor's principal value of largest size. A coupling is the size of eQVzz/h, for the isotope's tabulated quadrupole moment Q (Stone, IAEA, INDC(NDS)-0833, 2021). A site's number counts its element's sites in the structure's order.", "The remaining notes are on the crystal's structure and ground state.", "A real form can lie above another if it is made at high pressure or temperature. DFT can also misrank two forms, as r²SCAN puts rutile above anatase, and hcp Co above bcc.", "The gap in r²SCAN+rVV10 is typically 20 to 30% too narrow, by our tests."], "structure": {"cell": {"a": 9.272, "c": 6.145}, "sites": [["Rb", "3f", 0.3134, 0, 0], ["Rb", "3g", 0.6479, 0, 0.5], ["Se", "2e", 0, 0, 0.3045], ["Se", "4h", "1/3", "2/3", 0.1969]], "relaxed_in": "r²SCAN+rVV10", "starting_structure": "a calculated one from the Materials Project"}, "values": {"sites": {"Rb1": {"Vzz_1e21_V_per_m2": 0.91, "asymmetry": 0.12, "Vzz_axis": "along c", "isotope": "87Rb", "quadrupole_coupling_size_MHz": 2.93, "highest_NQR_line_MHz": 1.47}, "Rb2": {"Vzz_1e21_V_per_m2": 0.198, "asymmetry": 0.62, "Vzz_axis": "along c", "isotope": "87Rb", "quadrupole_coupling_size_MHz": 0.64, "highest_NQR_line_MHz": 0.34}, "Se1": {"Vzz_1e21_V_per_m2": 61.8, "asymmetry": 0.0}, "Se2": {"Vzz_1e21_V_per_m2": 62.4, "asymmetry": 0.0}}}, "ground_state": {"method": "r²SCAN+rVV10", "program": "dft", "energy_above_hull_meV_per_atom": 14, "magnetic_order": "none"}, "notes_on_the_results": {"notes": ["The remaining notes are on the crystal's structure and ground state.", "The crystal lies 14 meV per atom above another structure of this formula, one built by analogy with a form of RbTe, in space group Pbam."]}, "run_times": {"this_property": ["r²SCAN+rVV10 single point with electric field gradients (12 atoms, 96 k-points): 30 s on 4 vCPUs (AMD EPYC)."]}}